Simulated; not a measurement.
{"material": "amorphous Y₀.₇Zr₀.₃O₁.₆₅ on Si", "family": "amorphous insulators on silicon, germanium and other cubic channels", "design": {"channel": "Si", "host": "Y", "guest": "Zr", "share": 0.3, "nitrogen": 0}, "what": "one periodic stack of amorphous Y₀.₇Zr₀.₃O₁.₆₅ and Si(001), with two interfaces", "formula": "Y28Zr12O82Si88", "method": "A stack is periodic, with two abrupt interfaces on Si(001), and has no native oxide, interlayer, hydrogen or fixed charge. The insulator has just enough extra anions to take the electrons of the faces' cut bonds. The insulator was melted and quenched between the faces by the learned potential PET-MAD, with every mass set to 25 u, under restraints that keep the channel whole, its back bonds free of anions, the anions apart and the film unpolarised. Then r²SCAN relaxed it for up to about eight steps at one k-point, with the channel's inner planes held, and lined up the two sides by the potentials at their atoms. The insulator's edges are medians over 6 cells of the glass alone, which PET-MAD quenched and r²SCAN relaxed. They are from PBE0 with 1/ε∞ of exact exchange, in one snapshot of PET-MAD's zero-point and 300 K vibrations. The channel's edges are HSE06's at r²SCAN's lattice, with the valence edge raised as spin–orbit coupling raises r²SCAN's. The code is our DFT code, but for the channel's lattice and spin–orbit shift and the glass's ε∞, which are VASP's.", "check_against_measurements": {"summary": "This method failed its check, against internal photoemission from one group on 12 channels and photoemission from seven groups on silicon. Between channels, a change in the insulator's conduction edge over the channel's valence edge was 0.68 eV off (root mean square), where 0.5 was allowed and predicting no change gives 0.70. A change of insulator was 0.69 eV off for electrons, against 0.64, and 0.87 for holes, against 0.92. Without silica, both were about twice as far off as predicting no change. Against internal photoemission, the conduction edges of insulators other than silica lay 0.5 eV too low on silicon, on average, and 0.5 eV too high on germanium. Barriers for holes were 0.7 eV too high on average, and Al₂O₃'s and HfO₂'s on silicon 0.9 to 2.3 eV too high. Nine of the alloy channels weren't compared, SiGe among them. The channel's gap, which the barrier for electrons subtracts, is unchecked, as are the density, the permittivity and the bonds.", "properties": {}}, "caveats": ["The potential feels no long-range field, and it sets where the ions near the interface end up, and so the interface's dipole. Melting eight pairs again in r²SCAN moved their mean barriers by up to 0.7 eV, and the standard errors leave that out.", "A stack has a gap if r²SCAN gives it over 0.3 eV at its one k-point. The others are averaged in, and the mean is unsound if they are the majority.", "By our own rule, a cell is partly crystallised if its cations' strongest Bragg peak is over half a perfect crystal's. Glassy ones have 0.15 to 0.4 of it, and some lie between.", "The hybrid's gaps of these glasses can miss those of real films by about 2 eV either way. Silica's is 9.9 eV against a measured 8.9 (Afanas'ev and Stesmans, 2000)."], "against_photoemission": "This very pair wasn't compared. In the check's Y₂O₃ on Si, the insulator's conduction edge over the channel's valence edge is 0.13 eV below the median of 2 series of measurements (whose values span 0.4 eV), and the barrier for holes is 0.14 eV below the median of 2 series of measurements (whose values span 0.8 eV). This design may miss by another amount.", "this_stack": {"electron_barrier_ev": 1.438, "hole_barrier_ev": 3.477, "r2scan_gap_at_one_k_point_ev": 0.609}, "mean_of_all_stacks": {"electron_barrier_ev": 1.788, "hole_barrier_ev": 3.127, "percent_with_a_gap": 100.0}, "partly_crystallised": false, "strongest_bragg_peak_of_the_cations": 0.223, "mean_atom_of_the_channel_faces": {"bonds_to_insulator_anions": 2.0, "bonds_to_insulator_cations": 0.0, "bonds_along_the_face": 0.0, "share_with_under_four_bonds": 0.062}, "largest_force_left_ev_angstrom": 0.231, "quench_ps": 13.8, "structure_from_learned_potential": {"lattice_angstrom": [[10.88, 0.0, 0.0], [0.0, 10.88, 0.0], [0.0, 0.0, 30.908]], "sites_fractional": [["Si", 0.0088, 0.0287, 0.4425], ["Si", 0.2379, 0.2184, 0.4426], ["Si", 0.9652, 0.4606, 0.4387], ["Si", 0.2738, 0.7598, 0.4428], ["Si", 0.4846, 0.9728, 0.4408], ["Si", 0.7582, 0.2582, 0.4288], ["Si", 0.5256, 0.5071, 0.4382], ["Si", 0.7298, 0.7206, 0.4412], ["Si", 0.1281, 0.3676, 0.3993], ["Si", 0.3769, 0.1163, 0.3968], ["Si", 0.1209, 0.8718, 0.4025], ["Si", 0.3769, 0.6195, 0.3974], ["Si", 0.6251, 0.3776, 0.3897], ["Si", 0.8805, 0.1225, 0.3911], ["Si", 0.6282, 0.869, 0.3974], ["Si", 0.8731, 0.6175, 0.3967], ["Si", 0.0052, 0.2521, 0.3508], ["Si", 0.2455, 0.9944, 0.3537], ["Si", 0.0005, 0.749, 0.3548], ["Si", 0.2475, 0.498, 0.3539], ["Si", 0.496, 0.2458, 0.3517], ["Si", 0.7481, 0.9965, 0.3519], ["Si", 0.4994, 0.7477, 0.3525], ["Si", 0.7513, 0.5031, 0.3493], ["Si", 0.125, 0.125, 0.308], ["Si", 0.375, 0.375, 0.308], ["Si", 0.125, 0.625, 0.308], ["Si", 0.375, 0.875, 0.308], ["Si", 0.625, 0.125, 0.308], ["Si", 0.875, 0.375, 0.308], ["Si", 0.625, 0.625, 0.308], ["Si", 0.875, 0.875, 0.308], ["Si", 0.0, 0.0, 0.264], ["Si", 0.25, 0.25, 0.264], ["Si", 0.0, 0.5, 0.264], ["Si", 0.25, 0.75, 0.264], ["Si", 0.5, 0.0, 0.264], ["Si", 0.75, 0.25, 0.264], ["Si", 0.5, 0.5, 0.264], ["Si", 0.75, 0.75, 0.264], ["Si", 0.125, 0.375, 0.22], ["Si", 0.375, 0.125, 0.22], ["Si", 0.125, 0.875, 0.22], ["Si", 0.375, 0.625, 0.22], ["Si", 0.625, 0.375, 0.22], ["Si", 0.875, 0.125, 0.22], ["Si", 0.625, 0.875, 0.22], ["Si", 0.875, 0.625, 0.22], ["Si", 0.0, 0.25, 0.176], ["Si", 0.25, 0.0, 0.176], ["Si", 0.0, 0.75, 0.176], ["Si", 0.25, 0.5, 0.176], ["Si", 0.5, 0.25, 0.176], ["Si", 0.75, 0.0, 0.176], ["Si", 0.5, 0.75, 0.176], ["Si", 0.75, 0.5, 0.176], ["Si", 0.125, 0.125, 0.132], ["Si", 0.375, 0.375, 0.132], ["Si", 0.125, 0.625, 0.132], ["Si", 0.375, 0.875, 0.132], ["Si", 0.625, 0.125, 0.132], ["Si", 0.875, 0.375, 0.132], ["Si", 0.625, 0.625, 0.132], ["Si", 0.875, 0.875, 0.132], ["Si", 0.9905, 0.0085, 0.0891], ["Si", 0.2502, 0.2536, 0.0835], ["Si", 0.9981, 0.5001, 0.087], ["Si", 0.2522, 0.7521, 0.088], ["Si", 0.5039, 0.9999, 0.0844], ["Si", 0.7481, 0.2521, 0.0855], ["Si", 0.4877, 0.5088, 0.0866], ["Si", 0.7465, 0.7551, 0.0877], ["Si", 0.1264, 0.3925, 0.0382], ["Si", 0.3827, 0.1261, 0.0374], ["Si", 0.1175, 0.8783, 0.0501], ["Si", 0.3667, 0.6374, 0.0371], ["Si", 0.6168, 0.3862, 0.0448], ["Si", 0.8725, 0.1253, 0.0384], ["Si", 0.64, 0.8821, 0.0375], ["Si", 0.8664, 0.6248, 0.045], ["Si", 0.021, 0.24, 0.0003], ["Si", 0.1811, 0.9984, 0.9931], ["Si", 0.9952, 0.7547, 0.0075], ["Si", 0.2069, 0.5534, 0.9881], ["Si", 0.5197, 0.2499, 0.9989], ["Si", 0.798, 0.9683, 0.988], ["Si", 0.5185, 0.7483, 0.9966], ["Si", 0.7154, 0.5315, 0.002], ["O", 0.1851, 0.3799, 0.8513], ["O", 0.5016, 0.7439, 0.5475], ["O", 0.3512, 0.198, 0.7566], ["Zr", 0.2732, 0.3356, 0.7947], ["Y", 0.4046, 0.6385, 0.909], ["Zr", 0.9888, 0.183, 0.7538], ["O", 0.671, 0.3639, 0.6614], ["O", 0.4639, 0.2015, 0.6599], ["Y", 0.4748, 0.1032, 0.8118], ["O", 0.797, 0.9156, 0.5638], ["O", 0.8894, 0.7563, 0.9002], ["O", 0.3251, 0.0234, 0.6792], ["Y", 0.0002, 0.1889, 0.6429], ["Y", 0.3426, 0.9545, 0.914], ["O", 0.7233, 0.2269, 0.5396], ["O", 0.1093, 0.19, 0.7054], ["O", 0.8612, 0.3506, 0.4551], ["Y", 0.7256, 0.3265, 0.7263], ["O", 0.8807, 0.0923, 0.7994], ["O", 0.6418, 0.7969, 0.8806], ["O", 0.7748, 0.4775, 0.9566], ["O", 0.1179, 0.1315, 0.9869], ["O", 0.132, 0.1689, 0.7998], ["O", 0.9858, 0.2948, 0.9524], ["Y", 0.5171, 0.2457, 0.5171], ["O", 0.2868, 0.7582, 0.7537], ["O", 0.0962, 0.4076, 0.5596], ["Y", 0.7299, 0.6352, 0.9071], ["Y", 0.737, 0.9957, 0.7535], ["Y", 0.3292, 0.2993, 0.9018], ["O", 0.565, 0.5314, 0.8823], ["O", 0.1988, 0.2395, 0.6274], ["O", 0.0921, 0.6688, 0.9721], ["Zr", 0.0682, 0.7892, 0.9075], ["O", 0.6229, 0.6177, 0.4491], ["O", 0.1471, 0.4385, 0.7614], ["Y", 0.4392, 0.5548, 0.5448], ["Y", 0.1163, 0.6032, 0.5342], ["Y", 0.8059, 0.9153, 0.8672], ["O", 0.3301, 0.0351, 0.9939], ["O", 0.46, 0.1089, 0.8938], ["O", 0.6507, 0.1761, 0.7716], ["Y", 0.5534, 0.801, 0.8191], ["Zr", 0.9991, 0.493, 0.7184], ["Y", 0.7873, 0.69, 0.754], ["O", 0.5366, 0.9426, 0.7638], ["O", 0.1192, 0.1281, 0.4529], ["O", 0.9633, 0.6085, 0.7693], ["O", 0.3053, 0.2461, 0.4883], ["O", 0.6677, 0.0775, 0.8515], ["O", 0.4397, 0.6963, 0.6829], ["O", 0.2609, 0.7777, 0.8952], ["O", 0.4253, 0.308, 0.8378], ["Zr", 0.2985, 0.2057, 0.6919], ["Zr", 0.0698, 0.1299, 0.8584], ["O", 0.418, 0.3505, 0.5666], ["O", 0.999, 0.1837, 0.5652], ["Y", 0.1688, 0.4532, 0.6273], ["O", 0.2034, 0.0162, 0.544], ["O", 0.9121, 0.3452, 0.7604], ["O", 0.3975, 0.465, 0.7724], ["O", 0.2436, 0.6986, 0.4896], ["Zr", 0.4567, 0.0381, 0.6274], ["Zr", 0.7566, 0.2281, 0.8264], ["O", 0.0023, 0.5071, 0.4862], ["Y", 0.7741, 0.5149, 0.6338], ["Zr", 0.8619, 0.365, 0.9137], ["Zr", 0.6198, 0.142, 0.9202], ["Y", 0.7983, 0.9046, 0.643], ["O", 0.4065, 0.6547, 0.8367], ["O", 0.0244, 0.9506, 0.8698], ["O", 0.4574, 0.0931, 0.5652], ["O", 0.4937, 0.4431, 0.4843], ["O", 0.6686, 0.1805, 0.4595], ["O", 0.7072, 0.2835, 0.8919], ["Y", 0.0296, 0.5091, 0.8275], ["Zr", 0.5336, 0.492, 0.8185], ["O", 0.6253, 0.1475, 0.9848], ["O", 0.3249, 0.4056, 0.6757], ["O", 0.5683, 0.5458, 0.603], ["O", 0.6834, 0.3887, 0.8015], ["O", 0.6138, 0.6314, 0.7854], ["O", 0.9691, 0.3999, 0.6542], ["Y", 0.2108, 0.2203, 0.5555], ["O", 0.6205, 0.638, 0.9764], ["O", 0.8504, 0.1464, 0.7088], ["O", 0.5965, 0.9362, 0.6485], ["O", 0.7949, 0.8465, 0.7101], ["O", 0.0896, 0.6832, 0.8517], ["O", 0.3737, 0.8724, 0.4553], ["O", 0.7748, 0.7635, 0.4887], ["O", 0.2725, 0.5077, 0.9422], ["Y", 0.2527, 0.7745, 0.8222], ["O", 0.4803, 0.2943, 0.9497], ["O", 0.9312, 0.0076, 0.4872], ["O", 0.9945, 0.757, 0.5529], ["O", 0.161, 0.924, 0.948], ["O", 0.9109, 0.8591, 0.9798], ["Y", 0.3806, 0.9115, 0.5365], ["O", 0.9673, 0.9982, 0.6281], ["Zr", 0.817, 0.7236, 0.5523], ["Y", 0.7365, 0.0431, 0.5118], ["Y", 0.9041, 0.3507, 0.5359], ["O", 0.8405, 0.532, 0.5639], ["O", 0.7618, 0.0078, 0.9364], ["Y", 0.4883, 0.3825, 0.6329], ["O", 0.8124, 0.5356, 0.7057], ["O", 0.8758, 0.5053, 0.8746], ["O", 0.3829, 0.8818, 0.6064], ["O", 0.2175, 0.1347, 0.8935], ["O", 0.4561, 0.7992, 0.9513], ["O", 0.3821, 0.9301, 0.8365], ["O", 0.1287, 0.5777, 0.6843], ["Y", 0.5285, 0.7426, 0.62], ["Y", 0.0146, 0.9734, 0.5591], ["O", 0.2668, 0.5808, 0.5805], ["Y", 0.3095, 0.577, 0.72], ["Y", 0.4055, 0.8696, 0.7156], ["O", 0.7581, 0.8474, 0.8017], ["O", 0.7514, 0.7207, 0.6166], ["O", 0.9299, 0.2567, 0.861], ["O", 0.5308, 0.0104, 0.4897]]}, "structure_after_r2scan": {"lattice_angstrom": [[10.88, 0.0, 0.0], [0.0, 10.88, 0.0], [0.0, 0.0, 30.908]], "sites_fractional": [["Si", 0.0102, 0.0299, 0.4439], ["Si", 0.2368, 0.2177, 0.4434], ["Si", 0.9663, 0.4602, 0.4401], ["Si", 0.275, 0.7603, 0.4444], ["Si", 0.4841, 0.9732, 0.4419], ["Si", 0.7587, 0.2602, 0.4303], ["Si", 0.5271, 0.508, 0.4391], ["Si", 0.7285, 0.719, 0.4423], ["Si", 0.1282, 0.3678, 0.4003], ["Si", 0.3765, 0.1165, 0.3977], ["Si", 0.121, 0.8716, 0.4041], ["Si", 0.3774, 0.62, 0.3987], ["Si", 0.626, 0.3784, 0.3905], ["Si", 0.8803, 0.1227, 0.3926], ["Si", 0.6284, 0.8686, 0.3986], ["Si", 0.8727, 0.6167, 0.398], ["Si", 0.0049, 0.2518, 0.3513], ["Si", 0.2455, 0.9938, 0.3541], ["Si", 0.0002, 0.7487, 0.3552], ["Si", 0.2479, 0.4985, 0.3541], ["Si", 0.4964, 0.2461, 0.3521], ["Si", 0.7484, 0.9966, 0.3524], ["Si", 0.4995, 0.7477, 0.3529], ["Si", 0.7517, 0.5034, 0.3495], ["Si", 0.125, 0.125, 0.308], ["Si", 0.375, 0.375, 0.308], ["Si", 0.125, 0.625, 0.308], ["Si", 0.375, 0.875, 0.308], ["Si", 0.625, 0.125, 0.308], ["Si", 0.875, 0.375, 0.308], ["Si", 0.625, 0.625, 0.308], ["Si", 0.875, 0.875, 0.308], ["Si", 0.0, 0.0, 0.264], ["Si", 0.25, 0.25, 0.264], ["Si", 0.0, 0.5, 0.264], ["Si", 0.25, 0.75, 0.264], ["Si", 0.5, 0.0, 0.264], ["Si", 0.75, 0.25, 0.264], ["Si", 0.5, 0.5, 0.264], ["Si", 0.75, 0.75, 0.264], ["Si", 0.125, 0.375, 0.22], ["Si", 0.375, 0.125, 0.22], ["Si", 0.125, 0.875, 0.22], ["Si", 0.375, 0.625, 0.22], ["Si", 0.625, 0.375, 0.22], ["Si", 0.875, 0.125, 0.22], ["Si", 0.625, 0.875, 0.22], ["Si", 0.875, 0.625, 0.22], ["Si", 0.0, 0.25, 0.176], ["Si", 0.25, 0.0, 0.176], ["Si", 0.0, 0.75, 0.176], ["Si", 0.25, 0.5, 0.176], ["Si", 0.5, 0.25, 0.176], ["Si", 0.75, 0.0, 0.176], ["Si", 0.5, 0.75, 0.176], ["Si", 0.75, 0.5, 0.176], ["Si", 0.125, 0.125, 0.132], ["Si", 0.375, 0.375, 0.132], ["Si", 0.125, 0.625, 0.132], ["Si", 0.375, 0.875, 0.132], ["Si", 0.625, 0.125, 0.132], ["Si", 0.875, 0.375, 0.132], ["Si", 0.625, 0.625, 0.132], ["Si", 0.875, 0.875, 0.132], ["Si", 0.9921, 0.0069, 0.0888], ["Si", 0.2482, 0.2487, 0.0854], ["Si", 0.0028, 0.4997, 0.0863], ["Si", 0.2519, 0.7486, 0.0866], ["Si", 0.5002, 0.0018, 0.0864], ["Si", 0.7482, 0.2536, 0.0871], ["Si", 0.4929, 0.5085, 0.0887], ["Si", 0.7448, 0.7564, 0.0881], ["Si", 0.1408, 0.3893, 0.0402], ["Si", 0.3818, 0.128, 0.0402], ["Si", 0.1135, 0.8736, 0.0483], ["Si", 0.3712, 0.6218, 0.0395], ["Si", 0.6214, 0.3885, 0.0466], ["Si", 0.8711, 0.1311, 0.0411], ["Si", 0.63, 0.8864, 0.0401], ["Si", 0.8702, 0.6295, 0.046], ["Si", 0.022, 0.244, 0.0036], ["Si", 0.1815, 0.0005, 0.9941], ["Si", 0.9724, 0.7722, 0.0037], ["Si", 0.2301, 0.5318, 0.9895], ["Si", 0.5245, 0.2479, 0.0028], ["Si", 0.7725, 0.9914, 0.992], ["Si", 0.5144, 0.7457, 0.0001], ["Si", 0.7194, 0.5364, 0.0042], ["O", 0.189, 0.3858, 0.8522], ["O", 0.5014, 0.7449, 0.5485], ["O", 0.3525, 0.2058, 0.7574], ["Zr", 0.2768, 0.3453, 0.7954], ["Y", 0.4018, 0.641, 0.9104], ["Zr", 0.9922, 0.1861, 0.7544], ["O", 0.6712, 0.3697, 0.6627], ["O", 0.468, 0.2012, 0.6606], ["Y", 0.4768, 0.1119, 0.8115], ["O", 0.7958, 0.9148, 0.565], ["O", 0.8845, 0.7752, 0.8934], ["O", 0.3279, 0.0253, 0.6804], ["Y", 0.0044, 0.1878, 0.6435], ["Y", 0.346, 0.9586, 0.9138], ["O", 0.727, 0.2212, 0.5432], ["O", 0.1139, 0.1845, 0.7064], ["O", 0.8621, 0.351, 0.4573], ["Y", 0.7315, 0.3311, 0.7265], ["O", 0.8798, 0.1019, 0.8005], ["O", 0.6387, 0.8121, 0.8816], ["O", 0.7776, 0.4882, 0.9582], ["O", 0.1168, 0.1332, 0.9914], ["O", 0.1337, 0.18, 0.8007], ["O", 0.9787, 0.2938, 0.9557], ["Y", 0.5146, 0.2445, 0.5158], ["O", 0.2965, 0.7633, 0.7538], ["O", 0.0969, 0.4072, 0.562], ["Y", 0.7353, 0.6526, 0.9086], ["Y", 0.7367, 0.0053, 0.7532], ["Y", 0.338, 0.3052, 0.9031], ["O", 0.5713, 0.5441, 0.8832], ["O", 0.2036, 0.2389, 0.6287], ["O", 0.0307, 0.7147, 0.9597], ["Zr", 0.0655, 0.8025, 0.9048], ["O", 0.6229, 0.6168, 0.4543], ["O", 0.151, 0.4476, 0.7619], ["Y", 0.4395, 0.5551, 0.5443], ["Y", 0.1174, 0.6029, 0.5354], ["Y", 0.8042, 0.9338, 0.8664], ["O", 0.3303, 0.0384, 0.9976], ["O", 0.4603, 0.1165, 0.895], ["O", 0.6516, 0.1872, 0.7722], ["Y", 0.555, 0.809, 0.8199], ["Zr", 0.0014, 0.4988, 0.7189], ["Y", 0.7899, 0.6981, 0.7547], ["O", 0.5369, 0.9521, 0.7645], ["O", 0.1179, 0.1304, 0.4572], ["O", 0.9639, 0.6129, 0.7701], ["O", 0.3057, 0.2449, 0.4895], ["O", 0.6654, 0.0949, 0.8525], ["O", 0.4469, 0.6968, 0.6836], ["O", 0.2624, 0.7832, 0.8951], ["O", 0.4313, 0.3167, 0.838], ["Zr", 0.3014, 0.2079, 0.6926], ["Zr", 0.0738, 0.1469, 0.8602], ["O", 0.4204, 0.3522, 0.5669], ["O", 0.0038, 0.1828, 0.5672], ["Y", 0.1715, 0.4524, 0.6279], ["O", 0.2016, 0.0115, 0.5461], ["O", 0.9181, 0.3497, 0.7604], ["O", 0.3998, 0.4754, 0.7735], ["O", 0.2478, 0.701, 0.4923], ["Zr", 0.4527, 0.0395, 0.6271], ["Zr", 0.7595, 0.2413, 0.8273], ["O", 0.0048, 0.505, 0.488], ["Y", 0.7745, 0.5181, 0.6341], ["Zr", 0.8667, 0.3781, 0.9154], ["Zr", 0.6191, 0.1557, 0.9213], ["Y", 0.7971, 0.9059, 0.643], ["O", 0.4087, 0.6591, 0.8378], ["O", 0.0205, 0.9731, 0.8708], ["O", 0.4424, 0.0982, 0.5655], ["O", 0.4925, 0.4408, 0.4849], ["O", 0.6687, 0.1881, 0.463], ["O", 0.7128, 0.2957, 0.8935], ["Y", 0.0303, 0.515, 0.8285], ["Zr", 0.537, 0.502, 0.8197], ["O", 0.6288, 0.1443, 0.9885], ["O", 0.3289, 0.4062, 0.6769], ["O", 0.569, 0.5468, 0.6033], ["O", 0.6902, 0.4004, 0.8028], ["O", 0.6178, 0.6403, 0.7865], ["O", 0.9727, 0.3973, 0.657], ["Y", 0.2152, 0.2147, 0.5561], ["O", 0.625, 0.6444, 0.9812], ["O", 0.8516, 0.1524, 0.7099], ["O", 0.5943, 0.9387, 0.6489], ["O", 0.7935, 0.854, 0.7107], ["O", 0.0937, 0.6889, 0.8501], ["O", 0.3734, 0.8739, 0.4578], ["O", 0.7763, 0.7655, 0.4896], ["O", 0.3041, 0.4821, 0.9425], ["Y", 0.2565, 0.7788, 0.8221], ["O", 0.4911, 0.2903, 0.9528], ["O", 0.9321, 0.0079, 0.4889], ["O", 0.9944, 0.7558, 0.5548], ["O", 0.1649, 0.935, 0.9475], ["O", 0.8756, 0.8781, 0.9859], ["Y", 0.3778, 0.9096, 0.5368], ["O", 0.9673, 0.9977, 0.6293], ["Zr", 0.8172, 0.7241, 0.5525], ["Y", 0.7368, 0.0427, 0.5119], ["Y", 0.9068, 0.3496, 0.5369], ["O", 0.8421, 0.5323, 0.5651], ["O", 0.7506, 0.021, 0.9382], ["Y", 0.4902, 0.3818, 0.6326], ["O", 0.8156, 0.5426, 0.7057], ["O", 0.8824, 0.5215, 0.8776], ["O", 0.3814, 0.8809, 0.6077], ["O", 0.22, 0.1447, 0.8959], ["O", 0.4537, 0.797, 0.9547], ["O", 0.3845, 0.9368, 0.8377], ["O", 0.1322, 0.5799, 0.6843], ["Y", 0.5298, 0.7432, 0.6196], ["Y", 0.0126, 0.9733, 0.5598], ["O", 0.2697, 0.5797, 0.582], ["Y", 0.313, 0.5813, 0.7198], ["Y", 0.4138, 0.8723, 0.7147], ["O", 0.7563, 0.8591, 0.8016], ["O", 0.7515, 0.7213, 0.6178], ["O", 0.9332, 0.2743, 0.8611], ["O", 0.53, 0.0125, 0.4912]]}, "definitions": "The barrier for holes is the channel's valence edge less the insulator's, and that for electrons is the insulator's conduction edge less the channel's. By our own rule, the glass's valence edge passes over one filled level for every 20 anions, which in oxides usually puts it 0.2 to 0.7 eV under the highest, and with nitrogen can put it further. Its conduction edge passes over up to as many empty levels that are spread over fewer than ten atoms.", "run_times": ["r²SCAN and HSE06 on the channel's crystal in our DFT code (8 atoms): 26 s on 16 vCPUs (Intel Xeon).", "melt, quench and vibrations of the glass with PET-MAD, 6 runs (98 atoms): 1,967 to 2,085 s each on 4 vCPUs (AMD EPYC).", "r²SCAN relaxation of the glass in our DFT code, 6 runs (98 atoms): 103 to 769 s each on 16 vCPUs (AMD EPYC, Intel Xeon).", "levels of the glass in our DFT code, once with HSE06 and twice with dielectric-dependent PBE0, 6 runs (98 atoms): 238 to 758 s each on 16 vCPUs (AMD EPYC, Intel Xeon).", "melt and quench of the insulator on the channel with PET-MAD, 10 runs (210 atoms): 757 to 1,905 s each on 16 vCPUs (AMD EPYC, Intel Xeon).", "r²SCAN relaxation of the stack in our DFT code, 10 runs (210 atoms): 91 to 333 s each on 16 vCPUs (AMD EPYC, Intel Xeon)."]}